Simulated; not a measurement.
{"formula": "Sc5Pd4Au", "space_group": "P4/mmm", "property": "Bader charges", "method": {"name": "r²SCAN, with Bader's analysis of the density", "program": "our DFT code", "known_error": "In our tests on over 100 crystals, our DFT code's and VASP's mean charges of an element differed by 0.01 e in the median, and by about 0.3 e at most, in perchlorates, where our DFT code's match a calculation with all the electrons."}, "notes": ["A Bader charge is not an oxidation state: in a salt it's usually smaller, and in an alloy it also counts how the atoms share the space.", "Our own script averages the atoms' charges, and gives any maximum of the density on a bond between two like atoms of a non-metal or metalloid to those atoms.", "Electrons between the atoms, as in an electride, count as an atom's unless the density has a maximum there.", "The values leave out spin–orbit coupling."], "structure": {"cell": {"a": 3.312, "c": 16.562}, "sites": [["Sc", "1a", 0, 0, 0], ["Sc", "2g", 0, 0, 0.1973], ["Sc", "2g", 0, 0, 0.3948], ["Pd", "2h", 0.5, 0.5, 0.0983], ["Pd", "2h", 0.5, 0.5, 0.2959], ["Au", "1d", 0.5, 0.5, 0.5]], "relaxed_in": "r²SCAN", "starting_structure": "a calculated one from the Alexandria database"}, "values": {"mean_charges_e": {"Sc": 1.61, "Pd": -1.61, "Au": -1.62}, "mean_basin_volumes_Å3": {"Sc": 10.9, "Pd": 25.0, "Au": 27.1}}, "ground_state": {"method": "r²SCAN", "program": "our DFT code", "energy_above_hull_meV_per_atom": 3, "magnetic_order": "none"}, "run_times": {"this_property": ["Our DFT code, r²SCAN single point with Bader charges (10 atoms, 484 k-points): 21 s on 4 vCPUs (AMD EPYC)."]}}